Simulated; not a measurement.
{"formula": "K2LiUBr6", "space_group": "Fm-3m", "property": "magnetic ground state among collinear orders", "method": {"name": "r²SCAN+U (U = 1 eV on uranium)", "program": "dft", "known_error": "On oxides and halides of Ce and uranium we have tested it on only two measured magnets, which are too few to give its error."}, "notes": ["The moments are spins alone, and a site's is that within a sphere whose radius is about 0.4 of its atom's shortest bond.", "The values with spin–orbit coupling rest on a further run, with no atom moved and the spins started along c. All the others leave it out. A small change in an actinide's spin doesn't show that the coupling matters little.", "The moments on uranium are the spins alone, without the orbital moment, which opposes the spin and is usually as large or larger. The real moments on uranium, and their order, may be quite different, or they may vanish.", "In our tests on UO₂, CeO₂ and CeF₃, the gap in r²SCAN+U was about 1 to 3 eV too narrow (against the measured gaps in Chen and Kaltsoyannis, J. Phys. Chem. C 126, 11426, 2022; Lukens et al., Chemical Science, 2023; and Itoh et al., Journal of Luminescence, 2009).", "With spin–orbit coupling a gap in r²SCAN+U is usually too narrow, so it needn't be nearer the real one than the gap without."], "caution": "Some of these results are doubtful; see the notes after them.", "values": {"magnetic_order": "ferromagnetic", "kind_of_order_is_decided_in_this_method": false, "net_moment_μB_per_formula_unit": 3.0, "magnetisation_T": 0.1, "site_moments_μB": {"U": 2.77}, "with_spin_orbit": {"sizes_of_spin_moments_μB": {"U": 2.66}, "net_spin_moment_μB_per_formula_unit": 2.9}, "without_it_on_the_same_k_points": {"sizes_of_spin_moments_μB": {"U": 2.77}, "net_spin_moment_μB_per_formula_unit": 3.0}, "list_of_orders": [{"order": "parallel spins", "energy_meV_per_magnetic_atom": 0}, {"order": "spins opposed in 2/3 of the U–U pairs at 7.88 Å", "energy_meV_per_magnetic_atom": 0.0}, {"order": "spins opposed in half of the U–U pairs at 7.88 Å", "energy_meV_per_magnetic_atom": 0.1}, {"order": "no moments", "energy_meV_per_magnetic_atom": 2777}]}, "structure": {"cell": {"a": 11.146}, "sites": [["K", "8c", 0.25, 0.25, 0.25], ["Li", "4a", 0, 0, 0], ["U", "4b", 0.5, 0.5, 0.5], ["Br", "24e", 0.2414, 0, 0]], "relaxed_in": "r²SCAN+U (U = 1 eV on uranium)", "starting_structure": "a calculated one from the Alexandria database"}, "ground_state": {"method": "r²SCAN+U", "program": "dft", "energy_above_hull_meV_per_atom": 82}, "notes_on_the_results": {"notes": ["By their coarse meshes of k-points, the list's energies can be several meV off.", "The magnetic order is undecided, since the lowest states are too close to rank with confidence. One of them has opposed spins and no net moment, and the values are for another. The spins lie 7.9 Å or more apart and hardly couple, so they would be paramagnetic at all but the lowest temperatures.", "This is the lowest state found from four collinear starts. The list's distances and energies, per U, are from rougher runs with fewer k-points, on the structure relaxed from parallel spins. With the full k-points, and relaxed only where that promised a gain, the best other state lies within 0.1 meV per U of it. In the list, the state at +2777 is a metal.", "The electrons with a U may settle in several states, and this is the lowest that a search found in this cell."]}}